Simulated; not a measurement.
{"title": "A matched pair for the selective deposition of Ru: RuO₄, with no inhibitor, on TaN(100) and on SiO₂", "precursor": "RuO₄ [ruthenium tetroxide]", "co-reactant": "H₂ [hydrogen]", "series": ["Selective deposition: RuO₄ [ruthenium tetroxide], with no inhibitor, on two surfaces. The first is each member in turn, and the second is amorphous SiO₂ with 4.1 OH per nm²", "Selective deposition: each precursor, with no inhibitor, on two surfaces. The first is bare cubic TaN(100), distorted, and the second is amorphous SiO₂ with 4.1 OH per nm²"], "method": "Plane-wave PAW DFT, on periodic slabs. Learned potentials quenched any glass and proposed the poses and paths, and r²SCAN+rVV10 refined the lowest, so it gives the structures, bond lengths and charges. The other functionals' energies are single points on those structures, with hybrids only where the slab has a gap. A lower pose or path may exist, and only a few sorts of first reaction were searched.", "known_errors": "Such calculations failed our test of whether they predict a measured selectivity. A kinetic rule, which we fixed beforehand, turned their energies into a call of growth on one surface, on the other, or with no selectivity. It was right for 22 of 50 published cases (44%), where always saying “no selectivity” is right for 25. Of the 25 selective cases it got 6 and had 3 backwards, and it called 9 of the other 25 selective. Where all the functionals agreed it was right for 19 of 38. On 24 further cases it got 11, as does that same guess. This tests the slabs, the energies and that rule together, and says nothing of any one energy's accuracy. The simpler comparisons of rates that are given here weren't tested themselves, and neither they nor the methods' agreement should be read as a forecast of whether or where a film grows. Each surface is one small, ideal patch, which is taken to stay as it is. A rate is that of the most reactive site that was found, however scarce, so a face with few such sites can seem as reactive as one with many. Steps, grain boundaries, dirt, later reactions, the precursor's decomposition in the gas and the growth of nuclei are left out, so a ratio of first steps' rates isn't a film's selectivity. This method's transition states missed our check against measurements: r²SCAN+rVV10 put 18 of 19, mostly of small molecules on silicon and metals, lower against the gas than experiments do, and was off by 0.38 eV on average (76% of their mean size, or 3.7 decades in a rate at 250 °C), and rev-vdW-DF2 by 0.30 eV (59%). A second check judged r²SCAN+rVV10's mean errors by pass marks that we fixed beforehand. Its measurements are mostly of small molecules, and its desorptions mostly of weakly bound ones, near 200 K. The 55 free-energy barriers to desorption from metals were 22% off, mostly too high, which passes, but is no better than guessing one value for all (rev-vdW-DF2 was 30% off, mostly too low, and misses). Without Au and Ag r²SCAN+rVV10's error is 32%, which would miss. The 31 on bare oxides and graphite were 18% off, which passes (rev-vdW-DF2 was 29% off, and misses). The 20 prefactors of desorption were 1.5 decades off, mostly too high, which only just passes, but is no better than guessing one value for all. The 16 free-energy barriers to a first reaction on metals were 26% off, mostly too low, which misses (rev-vdW-DF2 was 26% off, mostly too low, and misses). The 14 free-energy barriers to a layer's decomposition on metals were 51% off, mostly too high, which misses, and is no better than guessing one value for all (rev-vdW-DF2 was 50% off, and misses). The worst was four times too high, in a perfect layer that left its fragments no free site, and 3 more layers gave no value. The 10 chances that a precursor reacts at a collision were 4.2 decades off, too high in 8, which misses, and is no better than guessing one value for all (rev-vdW-DF2 was 4.0 decades off, too high in 8, and misses). About half of those references are our estimates from the dose that saturates a face, whereas the calculation is for its best site. The 12 chances that H₂ or CH₄ reacts at a collision with a metal were 1.6 decades off, too high in 12, which passes (rev-vdW-DF2 was 1.0 decades off, too high in 10, and passes). The 43 full layers' densities were 27% off, which misses. On metals the outcome was right for 42 of 43 molecules that react on heating, and 18 of 27 that leave whole, which misses. Another 5 of its slowest cases hadn't ended. No rate was checked for a precursor of Mo, Ru or Hf, on a native oxide, or for any precursor on a layer. The TaN(100) slab isn't in its lowest form. The values here count from the slab as it was prepared, unless they say otherwise. We didn't test whether a state has taken a lower form. Our TaN(100) has only three planes, which may be too few. The SiO₂ slab isn't in its lowest form. The values here count from the slab as it was prepared, unless they say otherwise.", "definitions": "Energies are electronic ones, in eV, with no zero-point term. A binding energy, a top and a reaction energy count from the surface and the molecule apart, and are negative where they lie lower. A reaction's top is its highest saddle, or what stands in for one, and its products may lie higher still. Its barrier is that top above the whole molecule's bound state, as it's given. No barrier was searched between that state and the gas or a path's start, so the desorption barrier is taken as the binding's size. A reaction's values are those of the site where its path was followed, and its product may lie lower at another. A table of the fastest reaction's rates takes each method's own fastest at each temperature. A star marks what is bound to the surface, and ·H a molecule or ligand that has taken up a hydrogen.", "rates": {"about": "Rates are by transition-state theory, from each named method's energies on r²SCAN+rVV10's structures, with a value for each temperature. The spread is the range of the methods' logarithms. rev-vdW-DF2 and optB88-vdW are close kin, so their agreement shows little. Gases are ideal, with their translation, rigid rotation, symmetry number and spin. Calculated vibrations are r²SCAN+rVV10's harmonic ones, of the whole molecule and of the surface's light atoms that it engages. A small imaginary one counts as real, and any under 50 cm⁻¹ is raised to that. Estimated vibrations come from a rule of ours, which turns a gas's rigid motions into soft vibrations and is fitted to calculated ones, so their prefactors are only typical ones. On 919 calculated states, most of them outside that fit, it misses the free energy's thermal part by 12% on average (about 13-fold in a rate at 280 °C), and by far more with bulky ligands, so it's shifted to match a like calculated state where there is one. Every site is taken to cover 0.2 nm², to match the calculated one, to ignore its neighbours and to trap each molecule that strikes it while it's empty. Desorption follows from that by detailed balance. “At once” marks a constant over kT/h, about 10¹³ s⁻¹, where this theory fails and no spread is given. A reaction's rate is how fast an unreacted site is converted for good, if that were its only reaction. A product can fall back until its by-product leaves, or until a further step uses it up, which is assumed to take a second. Only the time that a site spends unreacted is counted, so a rate can exceed that step's. An H atom that splits off an arriving molecule on a metal is assumed not to return. The rate includes the wait for a molecule, so it can't exceed the collisions, and methods that all reach that limit may still differ on the barrier. Tunnelling, other conformers and a weakly bound molecule's free gliding are left out, so the spread isn't the whole error. These are single steps on an ideal face, and not rates of growth.", "celsius": [150, 250, 350], "pressures_Pa": {"precursor": 10, "co-reactant": 100}}, "surfaces": {"TaN(100)": {"is": "bare cubic TaN(100), distorted", "note": "Real cubic TaN has vacancies. This perfect, thin slab distorts, which lifts one top N in four and lowers the energy by about 0.17 eV for each top Ta. That pattern is this cell's, not a measured one, and an adsorbate can change it.", "work_function_eV": {"r²SCAN+rVV10": 3.34}}, "SiO₂": {"is": "amorphous SiO₂ with 4.1 OH per nm²", "note": "This is one patch of 1.5 nm² of one glass, whose sites differ from each other and from other patches'. It has strained small rings, and hollows about 5 Å deep.", "slab's_band_edges_from_the_vacuum_eV": {"r²SCAN+rVV10": {"highest_filled": -8.15, "lowest_empty": -1.93}, "HSE06-D3(BJ)": {"highest_filled": -9.09, "lowest_empty": -1.75}}}}, "precursor_on_the_clean_surfaces": {"TaN(100)": {"cell": "1.54 nm², 96 atoms before the gas, 3×3 k-points and 540 eV", "doubts": ["Some of these results are doubtful; see the notes after them."], "whole_molecule": {"held_by": "4 bonds between its O and the face's Ta", "shortest_distances_Å": {"its O to the face's Ta": 1.8}, "its_most_stretched_bond": "Ru–O, by 24%", "bader_charge_of_the_bound_molecule_e": -3.23, "binding_energy_eV": {"r²SCAN+rVV10": -12.1, "rev-vdW-DF2": -10.68, "optB88-vdW": -11.24, "spread": "1.42 eV (12%)"}, "vibrations": "calculated", "desorption": {"log10_prefactor_per_second_at_250_C": 18.1, "log10_rate_constant_per_second": {"r²SCAN+rVV10": [-125.0, -97.6, -79.0], "rev-vdW-DF2": [-108.1, -83.9, -67.6], "optB88-vdW": [-114.7, -89.3, -72.1], "spread": [16.9, 13.7, 11.4]}}}, "fastest_reaction_by_r²SCAN+rVV10_at_250_C": {"equation": "RuO₄ → RuO₂* + O* + O*, in which further bonds part too", "doubts": ["Some of these results are doubtful; see the notes after them."], "sort": "scission of its Ru–O bond", "lengths_at_its_top_Å": {"Ru–O, parting": 2.48}, "bader_charge_of_the_gas's_atoms_at_its_end_e": -3.5, "barrier_eV": {"r²SCAN+rVV10": 0.79, "rev-vdW-DF2": 0.81, "optB88-vdW": 0.87, "spread": "0.08 eV (10%)"}, "top_eV": {"r²SCAN+rVV10": -11.31, "rev-vdW-DF2": -9.88, "optB88-vdW": -10.37, "spread": "1.43 eV (13%)"}, "reaction_energy_eV": {"r²SCAN+rVV10": -11.48, "rev-vdW-DF2": -10.06, "optB88-vdW": -10.58, "spread": "1.42 eV (12%)"}, "vibrations": "calculated", "log10_prefactor_per_second_at_250_C": 14.6, "notes_on_the_results": {"doubts": ["By r²SCAN+rVV10 at 250 °C its product mostly falls back, so its rate rests on the assumed further step, and would be higher if that is quicker.", "One of its bonds parts where no saddle was located, so its saddle is that of another stage.", "Bonds other than its own changed too, and the energies include that."]}}, "notes_on_the_results": {"doubts": ["The bound molecule has a bond far longer than in the gas (Ru–O, by 24%), so it's only loosely called whole.", "The single point of the bound molecule, whose energy is the one used, lies 0.07 eV below the run that made its structure, so the two are probably in different electronic states."]}}, "SiO₂": {"cell": "1.45 nm², 101 atoms before the gas, 1×1 k-points and 540 eV", "whole_molecule": {"held_by": "no bond or hydrogen bond, going by distances", "shortest_distances_Å": {"its Ru to the face's O": 3.24}, "bader_charge_of_the_bound_molecule_e": -0.02, "binding_energy_eV": {"r²SCAN+rVV10": -0.64, "rev-vdW-DF2": -0.49, "optB88-vdW": -0.7, "HSE06-D3(BJ)": -0.7, "ωB97M-V": -0.62, "spread": "0.21 eV (33%)"}, "vibrations": "calculated", "desorption": {"log10_prefactor_per_second_at_250_C": 15.2, "log10_rate_constant_per_second": {"r²SCAN+rVV10": [8.9, 10.1, 10.9], "rev-vdW-DF2": [10.6, 11.5, 12.1], "optB88-vdW": [8.2, 9.5, 10.4], "HSE06-D3(BJ)": [8.2, 9.6, 10.5], "ωB97M-V": [9.1, 10.3, 11.1], "spread": [2.4, 2.0, 1.7]}}}, "fastest_reaction_by_r²SCAN+rVV10_at_250_C": {"equation": "O–H* + RuO₄ → O–RuO₃(OH)*", "doubts": ["Some of these results are doubtful; see the notes after them."], "sort": "addition of the face's O–H to its oxo ligand", "lengths_at_its_top_Å": {"O–H, parting": 1.39, "H–O, forming": 1.07, "Ru–O, forming": 2.22}, "bader_charge_of_the_gas's_atoms_at_its_end_e": -0.1, "barrier_eV": {"r²SCAN+rVV10": 1.28, "rev-vdW-DF2": 1.2, "optB88-vdW": 1.24, "HSE06-D3(BJ)": 1.5, "ωB97M-V": 1.59, "spread": "0.39 eV (30%)"}, "top_eV": {"r²SCAN+rVV10": 0.64, "rev-vdW-DF2": 0.71, "optB88-vdW": 0.53, "HSE06-D3(BJ)": 0.81, "ωB97M-V": 0.97, "spread": "0.44 eV (69%)"}, "reaction_energy_eV": {"r²SCAN+rVV10": 0.51, "rev-vdW-DF2": 0.62, "optB88-vdW": 0.41, "HSE06-D3(BJ)": 0.64, "ωB97M-V": 0.67, "spread": "0.26 eV (51%)"}, "vibrations": "calculated", "log10_prefactor_per_second_at_250_C": 11.0, "notes_on_the_results": {"doubts": ["By r²SCAN+rVV10 at 250 °C its product mostly falls back, so its rate rests on the assumed further step, and would be higher if that is quicker."]}}}}, "co_reactant_on_the_clean_surface": {"TaN(100)": {"cell": "1.54 nm², 96 atoms before the gas, 3×3 k-points and 510 eV", "doubts": ["Some of these results are doubtful; see the notes after them."], "whole_molecule": {"held_by": "no bond or hydrogen bond, going by distances", "shortest_distances_Å": {"its H to the face's Ta": 2.24}, "bader_charge_of_the_bound_molecule_e": 0.0, "binding_energy_eV": {"r²SCAN+rVV10": -0.19, "rev-vdW-DF2": -0.08, "optB88-vdW": -0.08, "spread": "0.11 eV (58%)"}, "vibrations": "calculated", "desorption": {"log10_rate_constant_per_second": {"r²SCAN+rVV10": ["at once", "at once", "at once"], "rev-vdW-DF2": ["at once", "at once", "at once"], "optB88-vdW": ["at once", "at once", "at once"]}}}, "fastest_reaction_by_r²SCAN+rVV10_at_250_C": {"equation": "H₂ → H* + H*, on the face's metal atoms", "doubts": ["Some of these results are doubtful; see the notes after them."], "sort": "scission of its H–H bond on the face's metal atoms", "lengths_at_its_top_Å": {"H–H, parting": 1.07}, "bader_charge_of_the_gas's_atoms_at_its_end_e": -0.92, "barrier_eV": {"r²SCAN+rVV10": 0.33, "rev-vdW-DF2": 0.38, "optB88-vdW": 0.4, "spread": "0.07 eV (21%)"}, "top_eV": {"r²SCAN+rVV10": 0.13, "rev-vdW-DF2": 0.3, "optB88-vdW": 0.32, "spread": "0.19 eV (146%)"}, "reaction_energy_eV": {"r²SCAN+rVV10": -1.17, "rev-vdW-DF2": -0.83, "optB88-vdW": -0.94, "spread": "0.34 eV (29%)"}, "vibrations": "calculated", "log10_prefactor_per_second_at_250_C": 12.2, "notes_on_the_results": {"doubts": ["By r²SCAN+rVV10 at 250 °C its H could return within a second, so its rate holds only if that H is carried off."]}}, "log10_rate_of_the_fastest_reaction_per_site_per_second": {"r²SCAN+rVV10": [2.4, 2.7, 2.9], "rev-vdW-DF2": [0.4, 1.1, 1.5], "optB88-vdW": [0.2, 0.9, 1.4], "spread": [2.2, 1.8, 1.5]}, "other_reactions": [{"equation": "H₂ → H* + H*, with one H going to the face's N", "r²SCAN+rVV10": {"top_eV": 0.4, "reaction_energy_eV": -0.54}, "notes_on_the_results": {"doubts": ["At 250 °C its product mostly falls back."]}}], "notes_on_the_results": {"doubts": ["The single point of the bound molecule has a force of 0.13 eV/Å, where the run that made its structure had 0.02. That run had no spin, and the single point has moments."]}}}, "comparison": {"about": "These are calculated steps on ideal slabs, and no forecast of whether or where a film grows, even where the methods agree. A rule that we built on such steps called 22 of 50 published cases of selective deposition rightly (44%), where always saying “no selectivity” gets 25. What follows comes from the same states as the rates above. The precursor's uptake is how often an empty site gains it for at least a second. Where the bound molecule stays that long, every collision is assumed to count, less any that a calculated saddle before that state turns back. Otherwise it's the collisions times the chance of its likeliest reaction that leaves its central atom there. It has a range where a product can fall back or carry that atom off, or where the whole molecule, if it ignored its neighbours, would fill most sites but leaves within a second, as the further step that uses that state up takes a second or no time. Where r²SCAN+rVV10 has a by-product leave within that second, its calculated exit is the further step, and gives no range.", "log10_of_the_precursor's_uptake_on_TaN(100)_over_that_on_SiO₂": {"r²SCAN+rVV10": ["11.3 to 23.4", "10.0 to 22.0", "9.1 to 21.1"], "rev-vdW-DF2": ["12.2 to 24.7", "10.7 to 23.1", "9.6 to 21.9"], "optB88-vdW": ["10.1 to 22.2", "9.0 to 21.1", "8.2 to 20.3"], "spread": [2.5, 2.0, 1.6]}, "at_250_C": "By r²SCAN+rVV10, on TaN(100) the precursor binds by 12.1 eV and stays, and is assumed to be taken up at every collision, which is an upper limit, as any barrier on its way in is left out. On TaN(100) its bound state already has a bond far longer than in the gas, and so is partly reacted. On SiO₂ the precursor is taken up by reacting (O–H* + RuO₄ → O–RuO₃(OH)*), at under 10^-10 s⁻¹, or at about 10^-6 s⁻¹ if that product, which can fall back, is used up at once. Its calculated uptake is at least tenfold faster on TaN(100) by all 3 methods."}, "run_times": {"about": "Measured hours of all the calculations that this pair draws on, most of which other records share. A card is a GPU.", "programs": ["dft", "dft", "PET-MAD-S 1.6.0", "simple-dftd3 1.7"], "r²SCAN+rVV10": {"core_hours": 1723.91}, "rev-vdW-DF2": {"core_hours": 81.28}, "optB88-vdW": {"core_hours": 69.2}, "HSE06-D3(BJ)": {"core_hours": 0.04, "card_hours": 0.03}, "ωB97M-V": {"core_hours": 0.08, "card_hours": 0.05}, "searches, and other runs": {"core_hours": 171.35, "card_hours": 0.03}}}